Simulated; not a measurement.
{"formula": "YScO3", "space_group": "Ibca", "property": "point defect", "of": {"defect": "Pm on Y's site", "site": ["Y", "8e", 0, 0.25, 0.0361]}, "method": {"name": "HSE06 supercell at one k-point, with the atoms relaxed from where r²SCAN left them after a search in PBEsol, and corrected for its size, with the 4f electrons of Pm held in the core, as many as Pm³⁺ has", "program": "VASP 6.6.1, with our DFT code for the band gap and the permittivities, and pydefect 0.10.1 for the correction", "known_error": "This sort of defect wasn't checked systematically, but donors' levels deeper than 0.1 eV were 0.3 eV from measured ones on average, and anion vacancies' 0.5 eV; any level at which the 4f shell of Pm gains or loses an electron is missing, and so is any charge that needs one; those tests had no relaxation in the hybrid."}, "notes": ["An electron that might trap itself beside it wasn't sought. This Pm has no valence electron left to give once the defect's charge is 0, so at +2 the further holes are on the host's atoms. Only the nearest neighbours are listed, so longer bonds may be left out. An element's sites are numbered in the order in which the structure lists them.", "The remaining notes are on the crystal's structure and ground state.", "The gap in r²SCAN is typically 20 to 30% too narrow, by our tests."], "caution": "Some of these results are doubtful; see the notes after them.", "values": {"host_band_gap_eV": 5.64, "stable_charges": null, "transition_levels": [{"charges": "+2/+1", "above_valence_band_eV": null, "below_conduction_band_eV": null}, {"charges": "+1/0", "above_valence_band_eV": null, "below_conduction_band_eV": null}, {"charges": "0/-1", "above_valence_band_eV": 5.31, "below_conduction_band_eV": 0.32}, {"charges": "-1/-2", "above_valence_band_eV": 5.4, "below_conduction_band_eV": 0.24}, {"charges": "-2/-3", "above_valence_band_eV": null, "below_conduction_band_eV": null}]}, "structure": {"cell": {"a": 10.187, "b": 10.213, "c": 10.293}, "sites": [["Y", "8d", 0.25, 0.0322, 0], ["Y", "8e", 0, 0.25, 0.0361], ["Sc", "8b", 0.25, 0.25, 0.25], ["Sc", "8c", 0.4626, 0, 0.25], ["O", "16f", 0.1098, 0.1505, 0.8744], ["O", "16f", 0.1163, 0.1082, 0.1616], ["O", "16f", 0.1577, 0.1224, 0.6182]], "relaxed_in": "r²SCAN", "starting_structure": "an ordered model of a disordered alloy, made by putting other elements into a structure from the Materials Project or the Crystallography Open Database and relaxing it with the learned potential PET-OMat"}, "ground_state": {"method": "r²SCAN", "program": "our DFT code", "energy_above_hull_meV_per_atom": 38, "magnetic_order": "none"}, "notes_on_the_results": {"notes": ["Charges from +2 to −4 were calculated, in a supercell of 80 atoms whose images lie 10.2 Å apart. There, at one mean-value k-point, away from Γ, VASP relaxed 75 defect structures with PBEsol, and then, with r²SCAN, the best at each charge that the defect held. A relaxation stops, often at its first step in the second functional, once it is predicted to gain under 4 meV more in the first or 8 meV in the second, and that gain is counted. One that runs out of steps may have up to 50 meV left. The size correction (after Kumagai and Oba) uses a static permittivity of 14.6 to 17.7 by axis. Each of two sites of Y had its own search through the charges. The numbers here are for the site Y2, on which the defect costs least in r²SCAN, to within 0.1 eV, in mid-gap.", "VASP then relaxed the perfect cell and seven of the defect's structures in HSE06, on the same lattice. The perfect cell's atoms moved by up to 0.01 Å, which gained 0.01 eV, and the defect's structures were given the same moves beforehand. The valence-band top is the perfect cell's highest level, moved by r²SCAN's step from its k-point to the true top. The gap of 5.64 eV is HSE06's by our DFT code on r²SCAN's structure, plus the 0.02 eV by which relaxing widened it at the cell's k-point.", "The study in r²SCAN has these doubts. At a charge of −3, but for the move of the conduction-band bottom to HSE06's, electrons are bound hardly more deeply than in the perfect crystal, if at all, and may lie on the host. So that charge isn't counted. A hole traps itself beside it by 0.70 eV, and in the perfect crystal by 0.61 eV, so the defect hardly binds it, and the energy and levels at a charge of +1 aren't counted. Whether a charge more negative than −2 is stable isn't known, since that turns on an energy that this method can't give. The hybrid started only from its structures, so a level beside a charge of +1 and −3 isn't settled here either.", "With r²SCAN, VASP also ran the states that are stable or nearly so in a larger supercell, of 160 atoms whose images lie 14.4 Å apart, but at a charge of −4, a carrier that was held in the first cell didn't stay localised there. So they all keep the first cell's energies, of which that state's is less sure than usual.", "As the Fermi level rises through the gap, the defect's charge seems to go from +2 to +1, then 0, then −1, then −2, then −3. (+2/+1) isn't settled, and came out 0.34 eV above the valence-band top and 5.30 eV below the conduction-band bottom. (+1/0) isn't settled, and came out 0.40 eV above the valence-band top and 5.23 eV below the conduction-band bottom. (0/−1) lies 5.31 eV above the valence-band top and 0.32 eV below the conduction-band bottom. (−1/−2) lies 5.40 eV above the valence-band top and 0.24 eV below the conduction-band bottom. (−2/−3) isn't settled, and came out 5.63 eV above the valence-band top and 0.00 eV below the conduction-band bottom.", "Counting from the valence-band top, the study from r²SCAN's energies, in HSE06's gap of 5.62 eV on r²SCAN's structure, has (+1/0) at 0.70 eV; (0/−1) at 5.18 eV; (−1/−2) at 5.25 eV; (−2/−3) at 5.51 eV. That study's energy at a charge of +1 isn't plain r²SCAN's, whose self-interaction tends to spread a carrier. The trapped hole's energy is taken from its orbital, as calculated in the same structure without that carrier. Not all of that study's levels are settled.", "At a charge of 0, it has 6 O at 2.28 to 2.32 Å, where Y had 6 O at 2.23 to 2.26 Å. At a charge of −1, with one unpaired electron and 69% of the atoms' spin on one Sc, one Y and one Pm, it has 6 O at 2.28 to 2.37 Å, where Y had 6 O at 2.23 to 2.26 Å. At a charge of +1, with one unpaired electron and 82% of the atoms' spin on two O, it has 6 O at 2.22 to 2.48 Å, where Y had 6 O at 2.23 to 2.26 Å. At a charge of −2, it has 6 O at 2.27 to 2.39 Å, where Y had 6 O at 2.23 to 2.26 Å. At a charge of +2, it has 6 O at 2.18 to 2.37 Å, where Y had 6 O at 2.23 to 2.26 Å, and lies 0.4 Å off the site, and 2 O atoms have moved 0.8 to 0.9 Å off their sites, and two O have formed a bond of 1.49 Å.", "The defect's own relaxation in HSE06 gained 0.04 eV at +2, 0.02 eV at +1, 0.01 eV at 0, 0.02 eV at −1, 0.02 eV at −2, 0.02 eV at −3 and 0.04 eV at −4. With self-interaction taken out, the study in r²SCAN traps a hole 0.70 eV from the valence-band top, at a charge of +1. Methods can differ by half an eV or more on such a carrier, even on one structure.", "The following capture's numbers are only for information, and aren't settled, since its level isn't. At a charge of +1 the defect can capture an electron from the conduction-band bottom, which frees 5.23 eV. The atoms then move, by 2.1 amu^½ Å in mass-weighted distance, and give 1.22 eV to phonons, so the emission peaks at 4.01 eV. Of that relaxation, 0.30 eV is the correction for the cell's size, mostly for the ions' polarisation beyond it. The motion and its forces are only those within the cell. By the forces that set off that motion, the phonons' mean energy is 56 meV, and so the Huang–Rhys factor is 22. That makes the band 0.61 eV wide at half its height in the cold, and 0.69 eV at 300 K. The two states' parabolas cross 3.3 eV up, which is the classical barrier to capture without light. Any error in HSE06's gap passes into these energies.", "The 4f electrons of Pm are held in the core, so any band edge, level or trapping that they would bring is left out. That near the conduction-band bottom, and at so high a charge, (−1/−2) and (−2/−3) may not lie in the gap at all, given the error of the correction for the cell's size.", "The levels on the other site are only for information, and are from r²SCAN's energies, counted from HSE06's valence-band top. On Y1 it costs 0.01 eV more in mid-gap, and has (+2/+1) unsettled at 0.26 eV; (+1/0) at 0.53 eV; (0/−1) at 5.17 eV; (−1/−2) at 5.26 eV; (−2/−3) at 5.50 eV.", "The charge −1 is stable by only 0.05 eV, which is within this method's error, so it may not be stable at all. In the study in r²SCAN, the last electron at a charge of −1 and −2 is bound hardly more deeply, if at all, than one that traps itself in the perfect crystal, which gains 0.47 eV with its self-interaction avoided. So it may belong or pass to the host, and those charges may not be stable. HSE06 often makes so wide a gap too narrow, by a few tenths of an eV or, in the widest, by over 2 eV, so levels may lie further from one edge or both than is given, and one just inside the true gap may be missed.", "The remaining notes are on the crystal's structure and ground state.", "Another structure of this formula, one from the Materials Project in space group Pnma, lies 23 meV per atom below the crystal."]}, "run_times": {"this_property": ["Our DFT code, r²SCAN single point (40 atoms, 3×3×3 k-mesh): 17 s on 4 vCPUs (AMD EPYC).", "Our DFT code, HSE06 single point with band energies (40 atoms, 16 k-points, bands at 5 k-points): 5.4 min on 16 vCPUs (Intel Xeon).", "Our DFT code, r²SCAN single point with band energies (40 atoms, 32 k-points, bands at 4 k-points): 28 s on 4 vCPUs (Intel Xeon 6975P-C).", "Our DFT code, r²SCAN DFPT Γ-point phonons, permittivity and Born charges with their ground state (40 atoms, 3×3×3 k-mesh, further k-points of its own for the field's response): 7 s on one H100 GPU.", "pydefect, finite-size charge corrections, 102 runs: 2 to 6 s each on 4 vCPUs (AMD EPYC), summing to 4.6 min.", "Its runs, timed or not, include those on the perfect crystal, and the semilocal search for the defect's structures."]}}